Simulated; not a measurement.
{"series": "RuHCl(CO)3* → RuCl(CO)3* + H*, on the clean faces of conductors", "what_changes": "the face", "about": "These values are gathered from the members' own records, and the series may have further members that aren't given here. A pair of members is compared in the methods that have both. The methods disagree on it if two put it in opposite orders, each by more than any stated margin, and it's otherwise too close to tell if one is within that margin. Signs are counted likewise. A percentage is null where the mean size is within the margin. Agreement between methods doesn't show that they're right.", "quantities": [{"quantity": "the reaction's energy, in eV", "methods_and_checks": ["Plane-wave PAW DFT. rev-vdW-DF2 made the structures and vibrations, from starts that learned potentials proposed, and r²SCAN+rVV10, optB88-vdW and RPBE are single points on those structures. optB88-vdW is close kin to rev-vdW-DF2, so their agreement shows little, and RPBE has no dispersion, so it binds large fragments too weakly. A star marks what is adsorbed. Each fragment is alone in its cell on a clean face, where a film that grows is crowded and rough. Energies are electronic, with no zero-point energy unless they say so. Against 9 binding energies of H, O and small molecules on Ru, Rh and Ir, derived from measurements, the mean absolute error was 0.33 eV (29% of the mean size) in rev-vdW-DF2, 0.49 (43%) in r²SCAN+rVV10, 0.33 (29%) in optB88-vdW and 0.29 (25%) in RPBE. In rev-vdW-DF2, all of them were too strong. RPBE's error is mostly that of NH₃ and two alkanes, which it binds too weakly or not at all. In rev-vdW-DF2, 7 differences between them of over 0.2 eV (0.61 on average) were 25% off, and 100% had the right sign. So rev-vdW-DF2 missed our pass mark (0.2 eV and 25%, with differences under 50% off and 85% right in sign). Trends between faces are barely tested. No measured case had a halogen, a precursor or a large ligand, or was on Mo or a compound. In all 26 whole reactions that were checked against tabulated enthalpies (of metal halides, carbonyls and RuO₄), all four methods put the way from the gaseous precursor to the film too far uphill, by a mean 1.6 to 1.9 eV a molecule (47% to 57% of the mean size). Their spread doesn't show this error, and how it's shared among the steps is unknown."], "members": [{"member": "Ru(0001)", "note": "RuHCl(CO)3* has a ligand that touches its Ru only by another atom than the usual C, which is 2.70 Å away. RuCl(CO)3* has a ligand that touches its Ru only by another atom than the usual C, which is 2.65 Å away.", "rev-vdW-DF2": -0.58, "r²SCAN+rVV10": -0.61, "optB88-vdW": -0.58, "RPBE": -0.52}, {"member": "RuAl(100)", "rev-vdW-DF2": -0.08, "r²SCAN+rVV10": 0.0, "optB88-vdW": -0.04, "RPBE": 0.15}, {"member": "RuAl(110)", "rev-vdW-DF2": -0.55, "r²SCAN+rVV10": -0.63, "optB88-vdW": -0.53, "RPBE": -0.56}], "agreement": {"margin": 0.05, "all methods but RPBE": {"on_each_member's_sign": {"agree": 2, "disagree": 0, "too_close_to_tell": 1}, "on_each_pair's_order": {"agree": 2, "disagree": 0, "too_close_to_tell": 1}}, "all methods": {"on_each_member's_sign": {"agree": 2, "disagree": 1}, "on_each_pair's_order": {"agree": 2, "disagree": 0, "too_close_to_tell": 1}}, "r²SCAN+rVV10 against rev-vdW-DF2": {"on_each_member's_sign": {"agree": 2, "disagree": 0, "too_close_to_tell": 1}, "on_each_pair's_order": {"agree": 2, "disagree": 0, "too_close_to_tell": 1}, "mean_difference": -0.01, "mean_absolute_difference_as_percent_of_the_mean_size": 15.7, "mean_absolute_difference_in_changes_between_members_as_percent_of_their_mean_size": 32.0}, "optB88-vdW against rev-vdW-DF2": {"on_each_member's_sign": {"agree": 2, "disagree": 0, "too_close_to_tell": 1}, "on_each_pair's_order": {"agree": 2, "disagree": 0, "too_close_to_tell": 1}, "mean_difference": 0.02, "mean_absolute_difference_as_percent_of_the_mean_size": 5.0, "mean_absolute_difference_in_changes_between_members_as_percent_of_their_mean_size": 8.0}, "RPBE against rev-vdW-DF2": {"on_each_member's_sign": {"agree": 2, "disagree": 1}, "on_each_pair's_order": {"agree": 2, "disagree": 0, "too_close_to_tell": 1}, "mean_difference": 0.0933, "mean_absolute_difference_as_percent_of_the_mean_size": 24.8, "mean_absolute_difference_in_changes_between_members_as_percent_of_their_mean_size": 48.0}}}, {"quantity": "the barrier, as the rise from the reactants to the highest of them, the top and the products, in eV", "methods_and_checks": ["Plane-wave PAW DFT. rev-vdW-DF2 made the structures and vibrations, from starts that learned potentials proposed, and r²SCAN+rVV10, optB88-vdW and RPBE are single points on those structures. optB88-vdW is close kin to rev-vdW-DF2, so their agreement shows little, and RPBE has no dispersion, so it binds large fragments too weakly. A star marks what is adsorbed. Each fragment is alone in its cell on a clean face, where a film that grows is crowded and rough. Energies are electronic, with no zero-point energy unless they say so. Against 15 barriers of small molecules on Ru, Rh, Ir and NiAl, derived from measurements (three are those of functionals that match molecular beams, one of them RPBE), the mean absolute error was 0.41 eV (46% of the mean size) in rev-vdW-DF2, 0.50 (55%) in r²SCAN+rVV10, 0.35 (39%) in optB88-vdW and 0.16 (18%) in RPBE. On average rev-vdW-DF2 put the 7 from the gas 0.56 eV (77%) too low, the 5 splittings on the surface 0.29 eV (31%) too low and the 3 recombinations 0.28 eV (22%) too high. In rev-vdW-DF2, 29 differences between them of over 0.2 eV (0.87 on average) were 58% off, and 86% had the right sign. So rev-vdW-DF2 missed our pass mark (0.2 eV and 25%, with differences under 50% off and 85% right in sign). RPBE met it. Trends between faces are barely tested. No measured case had a halogen, a precursor or a large ligand, or was on Mo or a silicide. In all 26 whole reactions that were checked against tabulated enthalpies (of metal halides, carbonyls and RuO₄), all four methods put the way from the gaseous precursor to the film too far uphill, by a mean 1.6 to 1.9 eV a molecule (47% to 57% of the mean size). Their spread doesn't show this error, and how it's shared among the steps is unknown."], "members": [{"member": "Ru(0001)", "note": "RuHCl(CO)3* has a ligand that touches its Ru only by another atom than the usual C, which is 2.70 Å away. RuCl(CO)3* has a ligand that touches its Ru only by another atom than the usual C, which is 2.65 Å away.", "rev-vdW-DF2": 0.3, "r²SCAN+rVV10": 0.36, "optB88-vdW": 0.28, "RPBE": 0.06}, {"member": "RuAl(100)", "rev-vdW-DF2": 0.64, "r²SCAN+rVV10": 0.76, "optB88-vdW": 0.58, "RPBE": 0.62}, {"member": "RuAl(110)", "rev-vdW-DF2": 0.12, "r²SCAN+rVV10": 0.18, "optB88-vdW": 0.06, "RPBE": 0.0}], "agreement": {"margin": 0.05, "all methods but RPBE": {"on_each_member's_sign": {"agree": 3, "disagree": 0}, "on_each_pair's_order": {"agree": 3, "disagree": 0}}, "all methods": {"on_each_member's_sign": {"agree": 2, "disagree": 0, "too_close_to_tell": 1}, "on_each_pair's_order": {"agree": 3, "disagree": 0}}, "r²SCAN+rVV10 against rev-vdW-DF2": {"on_each_member's_sign": {"agree": 3, "disagree": 0}, "on_each_pair's_order": {"agree": 3, "disagree": 0}, "mean_difference": 0.08, "mean_absolute_difference_as_percent_of_the_mean_size": 22.6, "mean_absolute_difference_in_changes_between_members_as_percent_of_their_mean_size": 11.5}, "optB88-vdW against rev-vdW-DF2": {"on_each_member's_sign": {"agree": 3, "disagree": 0}, "on_each_pair's_order": {"agree": 3, "disagree": 0}, "mean_difference": -0.0467, "mean_absolute_difference_as_percent_of_the_mean_size": 13.2, "mean_absolute_difference_in_changes_between_members_as_percent_of_their_mean_size": 7.7}, "RPBE against rev-vdW-DF2": {"on_each_member's_sign": {"agree": 2, "disagree": 0, "too_close_to_tell": 1}, "on_each_pair's_order": {"agree": 3, "disagree": 0}, "mean_difference": -0.127, "mean_absolute_difference_as_percent_of_the_mean_size": 35.8, "mean_absolute_difference_in_changes_between_members_as_percent_of_their_mean_size": 42.3}}}]}